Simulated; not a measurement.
{"formula": "Sr2Pd4In3Ga", "space_group": "P-4m2", "property": "plasma frequency and Fermi velocity", "method": {"name": "r²SCAN", "program": "The DFT code and BoltzTraP2 26.3.1", "known_error": "In our tests on 28 metals, its plasma frequencies missed the measured ones by 13% in the median and were mostly too high, most of all in the magnets Fe and FeSn, at 1.7 and 2.6 times the measured."}, "notes": ["BoltzTraP2 interpolated the bands from 228 irreducible k-points. The sums over the Fermi surface are at 300 K, without spin–orbit coupling. The plasma frequency is Drude's, unscreened. All electrons are taken to have one mean free path λ, which isn't calculated. Correlations that make electrons heavier are left out."], "structure": {"cell": {"a": 4.726, "c": 10.173}, "sites": [["Sr", "2g", 0, 0.5, 0.2432], ["Pd", "1a", 0, 0, 0], ["Pd", "1b", 0.5, 0.5, 0], ["Pd", "2g", 0, 0.5, 0.6146], ["In", "1c", 0.5, 0.5, 0.5], ["In", "2g", 0, 0.5, 0.8756], ["Ga", "1d", 0, 0, 0.5]], "relaxed_in": "r²SCAN", "starting_structure": "a calculated one from the Alexandria database"}, "values": {"plasma_frequency_eV": 4.69, "rms_fermi_velocity_1e5_m_per_s": 6.47, "resistivity_times_mean_free_path_1e-16_ohm_m2": 15.2, "lowest_plasma_frequency_eV": 3.24, "highest_plasma_frequency_eV": 5.27, "resistivity_times_mean_free_path_along_best_axis_1e-16_ohm_m2": 12.0, "resistivity_times_mean_free_path_along_worst_axis_1e-16_ohm_m2": 33.4}, "ground_state": {"method": "r²SCAN", "program": "dft", "energy_above_hull_meV_per_atom": 63, "magnetic_order": "none"}, "notes_on_the_results": {"notes": ["The plasma frequency is 5.27 eV in the ab plane and 3.24 along c, with a root mean square of 4.69. On their own k-mesh, these sums have 0.46 states per eV and atom at the Fermi level.", "The resistivity times λ is 12.0 × 10⁻¹⁶ Ω m² in the ab plane and 33.4 along c, with a harmonic mean of 15.2."]}, "run_times": {"this_property": ["r²SCAN single point with band energies (10 atoms, 196 k-points, bands at 40 k-points): 35 s on 4 vCPUs (AMD EPYC).", "r²SCAN single point with band energies, 4 runs (10 atoms, 196 k-points): from 15 s (bands at 105 k-points) to 63 s (bands at 320 k-points) on 16 vCPUs (AMD EPYC), summing to 2.3 min.", "BoltzTraP2, band interpolation and Boltzmann transport, 3 runs (10 atoms, 11 bands): from 5 s (40 irreducible k-points) to 6 s (228 irreducible k-points) on 4 vCPUs (AMD EPYC), summing to 16 s.", "Together these used 40 vCPU-minutes."]}}